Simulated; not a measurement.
{"formula": "Ti9O2N4", "space_group": "P-3c1", "property": "surface energy and work function", "of": {"face": "(1 1 -2 3)", "termination": "half a plane of O2N4, with 9 Ti at 0.94 Å beneath it as cut"}, "method": {"name": "r²SCAN on a slab", "program": "dft", "known_error": "In our r²SCAN tests, work functions were 0.2 eV too low on average and up to 0.7 (37 faces of 16 crystals), and five elements' mean surface energies within 21% of measurement; compounds' are untested."}, "notes": ["The surface stress is rough: in our test on one face of a metal, it went from 0.8 to 1.9 N/m with the mesh and the thickness.", "The cut leaves half of one plane on each side, and a face that ends in a whole plane can have very different values.", "The slab is bare and stoichiometric. A learned potential (PET-OMat) chose its cut and starting positions, from which r²SCAN relaxed it. A reconstruction may have been missed, and no other thickness was tried."], "structure": {"cell": {"a": 5.17, "c": 14.412}, "sites": [["Ti", "6f", 0.3314, 0, 0.25], ["Ti", "12g", 0.0089, 0.3448, 0.5825], ["O", "4c", 0, 0, 0.1615], ["N", "4d", "1/3", "2/3", 0.1736], ["N", "4d", "1/3", "2/3", 0.4935]], "relaxed_in": "r²SCAN", "starting_structure": "a calculated one from the Alexandria database", "slab": {"atoms": 150, "thickness_A": 11.4, "surface_cell": {"a": 8.95, "b": 16.97, "gamma": 74.7}}}, "values": {"surface_energy_J_per_m2": 2.1, "work_function_eV": 3.89, "tensile_surface_stress_averaged_over_directions_N_per_m": 1.2, "outer_atoms_move_out_from_slab_middle_A": {"N": -0.32, "O": -0.18}}, "ground_state": {"method": "r²SCAN", "program": "dft", "energy_above_hull_meV_per_atom": 42, "magnetic_order": "none"}, "notes_on_the_results": {"notes": ["The cut breaks 43.0 Ti–Ti (2.89 to 3.05 Å), 13.6 Ti–N (2.05 to 2.13 Å) and 6.8 Ti–O (2.10 to 2.14 Å) bonds per nm², for the two new faces together.", "Another cut of this face gives 2.06 J/m².", "Another cut of this face gives 2.07 J/m²."]}, "run_times": {"this_property": ["The learned potential PET-OMat, first guess at the structure, which DFT may not use (30 atoms): 10 s on 4 vCPUs (Intel Xeon).", "The learned potential PET-OMat, screening and relaxations of candidate slabs, 4 runs: from 50 s (at most 112 atoms, 1 face) to 3.4 min (at most 200 atoms, 8 faces) on 16 vCPUs, summing to 8.7 min.", "r²SCAN relaxation in a fixed cell, 2 runs (150 atoms, 15 k-points, cell with vacuum): 13 s (8 steps) and 15 s (10 steps) on one H100 GPU.", "r²SCAN single point, 2 runs: 5.2 min (30 atoms, 812 k-points) and 6.6 min (150 atoms, 28 k-points, cell with vacuum) on 16 vCPUs.", "r²SCAN single point (150 atoms, 28 k-points, cell with vacuum): 10 s on one H100 GPU.", "r²SCAN relaxation in a fixed cell, 5 runs (cell with vacuum): from 21 s (30 atoms, 49 k-points, 7 steps) to 6.3 min (150 atoms, 15 k-points, 7 steps) on 16 vCPUs, summing to 18 min.", "r²SCAN single point, 7 runs: from 21 s (30 atoms, 605 k-points) to 3.9 min (90 atoms, 44 k-points, cell with vacuum) on 16 vCPUs, summing to 16 min.", "r²SCAN single point (30 atoms, 660 k-points): 6 s on one H100 GPU.", "Together these used 15 vCPU-hours and 44 s of an H100.", "These runs were for 7 cuts of its faces together."]}}